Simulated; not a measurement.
{"formula": "C13H14Cl2N2Pb", "space_group": "P2_1/m", "property": "relaxed structure and formation energy", "method": {"name": "r²SCAN+rVV10", "program": "our DFT code", "known_error": "On molecular and organic crystals with hydrogen in our tests, none with a Hubbard U, it put 14 formation energies 0.1 eV per atom below their measured enthalpies, and made volumes 5% too small, on average. Its competing phases and elements may have used any of our builds. Put on one zero, their energies agreed within 0.13 meV per atom in nine of ten, but about one magnetic run in fifty ended in another state."}, "notes": ["The values with spin–orbit coupling rest on a further run, with no atom moved. All the others leave it out. In our tests on six compounds, our DFT code and VASP differed by 0.01 eV per atom on average in the coupling's effect on the formation energy.", "The hull is built from a list of measured and predicted phases of these elements, in the same method. Most of those were relaxed by a learned potential and then loosely by DFT, which in a few left the potential's cell as it was.", "Without spin–orbit coupling, which lowers free atoms of Tl, Pb, Bi and Po, the cohesive energy is too high.", "The formation energy leaves out zero-point energy, which matters with so much hydrogen.", "An organic compound can lie far above the hull and still keep, since its bonds change only over high barriers.", "The groups are judged by their atoms' distances, and leave out bonds to metals.", "A label such as H1 counts that element's sites, in the structure's order.", "The formation energy is relative to N₂ molecules, H₂ molecules, fcc Pb, graphite and Cl₂ molecules.", "Our list of phases has no other structure of this formula, so none was compared.", "Without spin–orbit coupling, the gap in r²SCAN+rVV10 of a halide of Tl or Pb is typically about 10% too narrow."], "caution": "Some of these results are doubtful; see the notes after them.", "values": {"formation_energy_eV_per_atom": -0.172, "energy_above_hull_meV_per_atom": 153, "cohesive_energy_eV_per_atom": 4.8, "band_gap_eV": 3.22, "gap_is_direct": false, "least_direct_gap_eV": 3.34, "density_g_per_cm3": 2.3, "volume_Å3_per_atom": 10.76, "magnetic_order": "none", "formation_energy_with_spin_orbit_eV_per_atom": -0.162, "band_gap_with_spin_orbit_eV": 3.16, "least_direct_gap_with_spin_orbit_eV": 3.28, "covalent_groups_of_non_metals_per_formula_unit": {"C13H14N2": 1}, "dimensions_of_bonding": 2, "is_polar": false, "nearest_neighbours_Å": {"H–C": 1.08, "N–C": 1.34, "C–C": 1.39, "N–Pb": 2.66, "H–Cl": 2.84}, "neighbours": {"N": "2 C at 1.34 Å (118° apart) and 1 Pb at 2.66 Å", "H1, H2, H3, H4, H5, H6, H7 and H8": "1 C at 1.08 to 1.10 Å", "Pb": "2 N at 2.66 Å and 4 Cl at 2.86 to 2.95 Å [PbN₂Cl₄ octahedron, angles 81 to 99°]", "C1 and C7": "2 H at 1.09 to 1.10 Å (108° apart) and 2 C at 1.49 to 1.53 Å (C–C–C 109 to 113°)", "C2 and C6": "1 H at 1.08 to 1.09 Å, 1 N at 1.34 Å and 1 C at 1.39 Å (N–C–C 123°)", "C3 and C5": "1 H at 1.08 to 1.09 Å and 2 C at 1.39 to 1.40 Å (C–C–C 119 to 120°)", "C4": "3 C (1 at 1.39, 1 at 1.40 and 1 at 1.49 Å)", "Cl1": "2 H at 2.84 Å (bonded to other atoms) and 2 Pb at 2.86 and 2.95 Å (Pb–Cl–Pb 92°)", "Cl2": "1 H at 2.86 Å (bonded to another atom) and 2 Pb at 2.88 and 2.91 Å (Pb–Cl–Pb 92°)"}, "lowest_mixture_of_other_formulas": [{"formula": "NH4Cl", "space_group": "P-43m", "share_of_atoms": 0.375, "formation_energy_eV_per_atom": -0.706, "structure_is_from": "the Materials Project"}, {"formula": "C", "share_of_atoms": 0.359}, {"formula": "CH4", "space_group": "I-43m", "share_of_atoms": 0.234, "formation_energy_eV_per_atom": -0.258, "structure_is_from": "the Materials Project"}, {"formula": "Pb", "share_of_atoms": 0.031}], "energy_above_that_mixture_meV_per_atom": 153}, "structure": {"cell": {"a": 4.168, "b": 15.192, "c": 11.113, "beta": 101.97}, "sites": [["N", "4f", 0.1415, 0.0779, 0.2365], ["H", "2e", 0.0789, 0.25, 0.8318], ["H", "2e", 0.9031, 0.25, 0.672], ["H", "4f", 0.0919, 0.5747, 0.9456], ["H", "4f", 0.1002, 0.5753, 0.4515], ["H", "4f", 0.3861, 0.1702, 0.6299], ["H", "4f", 0.3612, 0.0706, 0.9309], ["H", "4f", 0.3535, 0.0701, 0.4209], ["H", "4f", 0.5637, 0.1695, 0.7892], ["Pb", "2e", 0.2553, 0.25, 0.2272], ["C", "2e", 0.1342, 0.25, 0.7396], ["C", "4f", 0.0521, 0.5387, 0.8595], ["C", "4f", 0.0533, 0.544, 0.3617], ["C", "4f", 0.158, 0.0838, 0.7371], ["C", "4f", 0.2033, 0.0415, 0.8507], ["C", "4f", 0.1953, 0.0362, 0.3448], ["C", "4f", 0.3316, 0.1678, 0.7221], ["Cl", "2e", 0.6672, 0.25, 0.0407], ["Cl", "2e", 0.8634, 0.25, 0.4124]], "relaxed_in": "r²SCAN+rVV10", "before_relaxation": {"source": "a measured one from the Crystallography Open Database", "space_group": "P2_1/m", "cell": {"a": 4.385, "b": 15.455, "c": 10.935, "beta": 97.65}, "sites": [["N", "4f", 0.1178, 0.0787, 0.2298], ["H", "2e", 0.0474, 0.25, 0.8159], ["H", "2e", 0.8863, 0.25, 0.6783], ["H", "4f", 0.1288, 0.5684, 0.9303], ["H", "4f", 0.1519, 0.5722, 0.4338], ["H", "4f", 0.3024, 0.1698, 0.6171], ["H", "4f", 0.3335, 0.0651, 0.903], ["H", "4f", 0.3427, 0.0616, 0.3974], ["H", "4f", 0.4711, 0.1717, 0.7527], ["Pb", "2e", 0.1792, 0.25, 0.2165], ["C", "2e", 0.084, 0.25, 0.7302], ["C", "4f", 0.074, 0.5401, 0.8555], ["C", "4f", 0.088, 0.5446, 0.3591], ["C", "4f", 0.1217, 0.085, 0.7292], ["C", "4f", 0.198, 0.0405, 0.8397], ["C", "4f", 0.203, 0.0358, 0.3369], ["C", "4f", 0.27, 0.1688, 0.7033], ["Cl", "2e", 0.6094, 0.25, 0.0381], ["Cl", "2e", 0.7202, 0.25, 0.3948]]}}, "measured": ["Measured at 298 K: a = 4.385 Å, b = 15.455 Å, c = 10.935 Å and β = 97.65° (Fu et al., Acta Crystallographica E, 2009; COD 2223515). The relaxed volume is 6.3% smaller. In the measured cell, the relaxed fractional coordinates put the farthest atom 0.63 Å from its measured place."], "notes_on_the_results": {"notes": ["DFT reaches this structure both by itself and after a learned potential has taken the relaxation's first steps. No distortion of lower symmetry was looked for, except any that an order of spins or orbitals brings, so the crystal may be unstable against one.", "The crystal's relaxation moved far from the starting structure.", "Its volume ends 6% smaller than in the measured structure from which it began. The calculation leaves out thermal and zero-point expansion.", "Through its 2 N and 4 Cl, Pb shares edges with 2 Pb. That count leaves out C.", "The strongest bonds, judged by their lengths, form layers, and the shortest contact between those is H–H at 2.40 Å. Between atoms other than H it is C–C at 3.45 Å.", "No moments survive from a start with parallel spins.", "The band gap is indirect, from a point near k = (0.25, 0.08, −0.23) to Γ. The least direct gap lies at a point near k = (0.18, 0, −0.1). Here k is in the reciprocal axes of the conventional cell."]}, "run_times": {"relaxation_and_ground_state": ["The learned potential PET-MAD, first guess at the structure, which DFT may not use (64 atoms): 19 s on 4 vCPUs (Intel Xeon).", "Our DFT code, r²SCAN+rVV10 single point, 3 runs (64 atoms): from 9 s (10 k-points) to 18 s (16 k-points, spin-polarised) on 16 vCPUs (AMD EPYC), summing to 43 s.", "Our DFT code, r²SCAN+rVV10 relaxation, 5 runs (64 atoms): from 11 s (10 k-points, 2 steps) to 52 s (12 k-points, 14 steps) on 16 vCPUs (AMD EPYC), summing to 2.2 min.", "Our DFT code, r²SCAN+rVV10 single point with band energies, 3 runs (64 atoms, 16 k-points): from 11 s (bands at 10 k-points) to 21 s (bands at 45 k-points) on 16 vCPUs (AMD EPYC), summing to 51 s.", "Our DFT code, r²SCAN+rVV10+SOC single point with band energies (64 atoms, 10 k-points, bands at 15 k-points): 32 s on 16 vCPUs (AMD EPYC).", "Together these used 71 vCPU-minutes."]}}